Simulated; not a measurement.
{"formula": "C5H18N2O21Se6V3", "space_group": "P1", "property": "orbital make-up of the electronic states", "method": {"name": "r²SCAN+U+rVV10 (U = 1 eV on V), with Löwdin's projections of the states", "program": "our DFT code", "known_error": "In our tests on eleven compounds of Cr to Ni, VASP's U, which acts on other orbitals than our DFT code's, gave the d states 1 to 9 points more of the valence edge, in one made the lowest empty state another band's, and moved the d states' centre up by up to 0.4 eV and the anion's p down by up to 0.6 in the five where those were compared, while another choice of orbitals often changes a share by 10 to 60% of itself."}, "notes": ["Our DFT code projects the states on free atoms' orbitals, made orthogonal by Löwdin's method, and our own script averages over energy, so counts and shares are approximate.", "A shell's centre is the mean energy of the middle 80% of its filled states, over all its element's atoms, and its marks are the means around their 10% and 90% points. Its count includes its share of the bonds, so a formally empty shell has one too.", "Energies are from the valence-band top, and states are counted down to −12 eV. A shell may have gaps between its marks, so its centre is a mean and needn't be a level. Weight in a distant band can pull a mark far out, and the centre too.", "The U lowers the filled states of the shell that it acts on and raises the empty ones, so these figures depend on its size.", "The shares of the highest filled and the lowest empty state are means over any states that are degenerate with them. Those within 0.3 eV can differ, since a flatter band nearby can outweigh that state.", "The rest of the states lies in shells that aren't named, such as most elements' outer s, or in no orbital, as between the atoms. Most metals' empty p shells aren't projected on, so their neighbours' counts and shares take in part of that weight.", "These states are calculated without spin–orbit coupling, which would split Se 4p.", "The remaining notes are on the crystal's structure and ground state.", "r²SCAN+U+rVV10 can choose the wrong magnetic order, or give one to a crystal that really has none.", "A U can give moments to a compound with one d electron that really has none, as it does the metal SrVO₃, and VO₂, whose ions really pair."], "caution": "Some of these results are doubtful; see the notes after them.", "values": {"filled_shells": {"N 2p": {"electrons_per_atom": 3.5, "centre_eV": -8.32, "lower_mark_eV": -11.0, "upper_mark_eV": -4.5}, "H 1s": {"electrons_per_atom": 0.5, "centre_eV": -6.66, "lower_mark_eV": -10.6, "upper_mark_eV": -4.0}, "V 3d": {"electrons_per_atom": 3.0, "centre_eV": -3.04, "lower_mark_eV": -5.9, "upper_mark_eV": -0.1}, "C 2p": {"electrons_per_atom": 2.9, "centre_eV": -5.97, "lower_mark_eV": -9.4, "upper_mark_eV": -3.9}, "O 2p": {"electrons_per_atom": 4.7, "centre_eV": -3.97, "lower_mark_eV": -7.2, "upper_mark_eV": -2.1}, "Se 4p": {"electrons_per_atom": 2.0, "centre_eV": -6.1, "lower_mark_eV": -8.0, "upper_mark_eV": -2.4}}, "shares_within_0.3_eV_of_the_valence_band_top_percent": {"V 3d": 74, "O 2p": 20, "Se 4p": 3, "the rest": 2}, "shares_within_0.3_eV_of_the_conduction_band_bottom_percent": {"V 3d": 65, "O 2p": 24, "Se 4p": 6, "the rest": 4}, "shares_of_the_highest_filled_state_percent": {"V 3d": 74, "O 2p": 20, "Se 4p": 3, "the rest": 2}, "shares_of_the_lowest_empty_state_percent": {"V 3d": 65, "O 2p": 23, "Se 4p": 7, "the rest": 5}, "other_spins_edge_below_the_valence_band_top_eV": 1.57, "other_spins_edge_above_the_conduction_band_bottom_eV": 0.64, "top_and_bottom_have_opposite_spins": false}, "structure": {"cell": {"a": 7.931, "b": 8.846, "c": 9.074, "alpha": 94.06, "beta": 108.4, "gamma": 103}, "sites": [["N", "1a", -0.0011, 0.0005, 0.0004], ["N", "1a", 0.0796, 0.7396, 0.1537], ["H", "1a", 0.0261, 0.6494, 0.0586], ["H", "1a", 0.0476, 0.0921, 0.0933], ["H", "1a", 0.1051, 0.0651, 0.6062], ["H", "1a", 0.1004, 0.8523, 0.8793], ["H", "1a", 0.1181, 0.1423, 0.3866], ["H", "1a", 0.1338, 0.6924, 0.2528], ["H", "1a", 0.2597, 0.0334, 0.9787], ["H", "1a", 0.2935, 0.9464, 0.238], ["H", "1a", 0.3306, 0.8022, 0.1135], ["H", "1a", 0.5812, 0.8599, 0.0377], ["H", "1a", 0.6556, 1.0169, 0.9422], ["H", "1a", 0.7469, 0.0339, 0.1505], ["H", "1a", 0.7922, 0.7909, 0.9183], ["H", "1a", 0.8191, 0.7094, 0.1773], ["H", "1a", 0.9206, 0.6752, 0.5614], ["H", "1a", 0.8938, 0.5923, 0.7787], ["H", "1a", 0.9449, 0.045, 0.8993], ["H", "1a", 0.9803, 0.8893, 0.2756], ["V", "1a", 0.2678, 0.6151, 0.5808], ["V", "1a", 0.5027, 0.4321, 0.081], ["V", "1a", 0.7549, 0.1266, 0.5817], ["C", "1a", 0.1533, 0.936, 0.9877], ["C", "1a", 0.2296, 0.8611, 0.1304], ["C", "1a", 0.6983, 0.9534, 0.0401], ["C", "1a", 0.8468, 0.8788, 0.024], ["C", "1a", 0.9265, 0.8052, 0.1675], ["O", "1a", 0.026, 0.1542, 0.7069], ["O", "1a", 0.1065, 0.1985, 0.2951], ["O", "1a", 0.1474, 0.0147, 0.5242], ["O", "1a", 0.2156, 0.388, 0.6109], ["O", "1a", 0.2513, 0.5103, 0.346], ["O", "1a", 0.2605, 0.6955, 0.742], ["O", "1a", 0.3059, 0.3131, 0.1459], ["O", "1a", 0.3213, 0.8127, 0.4848], ["O", "1a", 0.3618, 0.2924, 0.8757], ["O", "1a", 0.471, 0.6005, 0.0516], ["O", "1a", 0.4831, 0.1129, 0.5266], ["O", "1a", 0.5395, 0.6283, 0.6372], ["O", "1a", 0.6546, 0.4629, 0.3052], ["O", "1a", 0.7034, 0.9276, 0.6745], ["O", "1a", 0.7199, 0.4092, 0.0313], ["O", "1a", 0.7571, 0.0519, 0.4161], ["O", "1a", 0.7731, 0.2283, 0.818], ["O", "1a", 0.8107, 0.3545, 0.5549], ["O", "1a", 0.8756, 0.7224, 0.6428], ["O", "1a", 0.9085, 0.5388, 0.8724], ["O", "1a", 0.9973, 0.5864, 0.4552], ["Se", "1a", 0.1659, 0.3434, 0.775], ["Se", "1a", 0.3195, 0.3458, 0.3382], ["Se", "1a", 0.3665, 0.9815, 0.6095], ["Se", "1a", 0.6574, 0.7564, 0.5526], ["Se", "1a", 0.6994, 0.3878, 0.8366], ["Se", "1a", 0.8486, 0.4018, 0.3867]], "relaxed_in": "r²SCAN+U+rVV10 (U = 1 eV on V)", "starting_structure": "a measured one from the Crystallography Open Database"}, "ground_state": {"method": "r²SCAN+U+rVV10", "program": "our DFT code", "energy_above_hull_meV_per_atom": 268, "magnetic_order": "ferromagnetic", "kind_of_order_is_decided_in_this_method": false}, "notes_on_the_results": {"notes": ["What a shell has below the lowest energy that is counted, as in the 2s bands of N, O and F, is left out, so its count can be short. That limit may run through a band here, so the marks and centres of N 2p and H 1s may depend on it.", "The remaining notes are on the crystal's structure and ground state.", "The magnetic order is undecided, since the lowest states are too close to rank with confidence.", "The electrons with a U may settle in several states, and this is the lowest that a search found in this cell."]}, "run_times": {"this_property": ["Our DFT code, r²SCAN+U+rVV10 single point with density of states (55 atoms, 36 k-points, 392-point k-mesh for the density of states, spin-polarised): 13 min on 16 vCPUs (AMD EPYC)."]}}